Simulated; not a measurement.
{"formula": "Sr2Cu3O4Br2", "space_group": "I4/mmm", "property": "surface energy and band edges", "of": {"face": "(1 1 2)", "terminations": ["Cu2O2, with Sr at 0.81 Å beneath it as cut", "Sr, with CuO2Br2 at 0.87 Å beneath it as cut"]}, "method": {"name": "r²SCAN on a slab, with HSE06 for the band edges that are marked so", "program": "dft", "known_error": "Magnets with a gap are untested, and on ten faces of other crystals ionisation energies were on average 0.8 eV too low in r²SCAN and 0.4 eV off in HSE06, and up to 1.7 and 1.1 too low."}, "notes": ["The slab was started in the crystal's magnetic order, and no other was tried at the face.", "The band edges given are the crystal's own.", "The surface stress is rough: in our test on one face of a metal, it went from 0.8 to 1.9 N/m with the mesh and the thickness.", "The moments are sizes, for each element's outermost atoms, however deep those lie. Each is within a sphere whose radius is about 0.4 of its atom's shortest bond, so a change in that bond at the face changes the value by that alone.", "The slab's two sides differ, so its energy and stress are their means, and any pair of numbers is in the order of the terminations.", "The slab's atoms weren't shaken in DFT, so any distortion that orders the orbitals at the face may have been missed. In our tests with a U on six faces whose ions have a choice of orbitals, shaking lowered two surface energies, by 12 and 23%.", "The slab is bare and stoichiometric. A learned potential (PET-OMat) chose its cut and starting positions, from which r²SCAN relaxed it, with its middle held. A reconstruction may have been missed.", "The remaining notes are on the crystal's structure and ground state.", "r²SCAN can choose the wrong magnetic order, or give one to a crystal that really has none."], "caution": "Some of these results are doubtful; see the notes after them.", "structure": {"cell": {"a": 5.47, "c": 13.479}, "sites": [["Sr", "4e", 0, 0, 0.3705], ["Cu", "2a", 0, 0, 0], ["Cu", "4c", 0, 0.5, 0], ["O", "8h", 0.251, 0.251, 0], ["Br", "4d", 0, 0.5, 0.25]], "relaxed_in": "r²SCAN", "starting_structure": "a measured one from the Crystallography Open Database", "slab": {"atoms": 66, "thickness_A": 20.1, "surface_cell": {"a": 7.74, "b": 7.77, "gamma": 90.0}}}, "values": {"mean_surface_energy_J_per_m2": 0.75, "ionisation_energy_eV": [4.48, 3.79], "electron_affinity_eV": [4.35, 3.66], "ionisation_energy_hse06_eV": [4.98, 4.66], "electron_affinity_hse06_eV": [2.59, 2.27], "work_function_eV": [4.37, 3.68], "mean_tensile_surface_stress_averaged_over_directions_N_per_m": 1.3, "outer_atoms_move_out_from_slab_middle_A": [{"O": -0.15, "Cu": -0.09}, {"Sr": -0.31}], "moment_within_spheres_of_topmost_atoms_μB": [{"Cu": 0.3}, {"Cu": 0.57}], "their_moment_within_spheres_in_the_crystal_μB": [{"Cu": 0.52}, {"Cu": 0.66}]}, "ground_state": {"method": "r²SCAN", "program": "dft", "energy_above_hull_meV_per_atom": 10, "magnetic_order": "ferrimagnetic", "kind_of_order_is_decided_in_this_method": false}, "notes_on_the_results": {"notes": ["The slab has no gap. That may be because its faces have states of their own or charge passes between them, but also because its d or f electrons have filled other orbitals than in the crystal, so all its values are doubtful.", "HSE06 was run on a mesh that is coarse for a slab with no gap, so its band edges are less sure.", "HSE06 changes the step in potential across the face by 0.5 eV, far more than usual, so its band edges are less sure.", "The cut breaks 6.7 Sr–Br (3.18 Å), 5.0 Cu–O (1.93 to 1.94 Å), 3.3 Cu–Br (3.37 Å) and 3.3 Sr–O (2.60 Å) bonds per nm², for the two new faces together.", "The remaining notes are on the crystal's structure and ground state.", "The magnetic order is undecided, since the lowest states are too close to rank with confidence.", "Without a U, the gap in r²SCAN of a compound with moments on an open d shell can be several times too narrow."]}, "run_times": {"this_property": ["The learned potential PET-OMat, first guess at the structure, which DFT may not use (11 atoms): 8 s on 4 vCPUs (Intel Xeon).", "The learned potential PET-OMat, screening and relaxations of candidate slabs, 3 runs (at most 96 atoms): from 98 s (1 face) to 5.7 min (12 faces) on 16 vCPUs (AMD EPYC), summing to 10 min.", "r²SCAN relaxation in a fixed cell, 7 runs (spin-polarised, cell with vacuum): from 24 s (22 atoms, 25 k-points, 4 steps) to 6.7 min (66 atoms, 25 k-points, 5 steps) on 16 vCPUs (AMD EPYC), summing to 24 min.", "r²SCAN single point, 15 runs (spin-polarised): from 22 s (22 atoms, 90 k-points) to 9.4 min (66 atoms, 49 k-points, cell with vacuum) on 16 vCPUs (AMD EPYC), summing to 42 min.", "r²SCAN single point, 4 runs (spin-polarised): from 19 s (22 atoms, 9 k-points, cell with vacuum) to 51 s (11 atoms, 180 k-points) on 4 vCPUs (AMD EPYC), summing to 2.5 min.", "r²SCAN single point with band energies, 2 runs (spin-polarised, cell with vacuum): 84 s (33 atoms, 36 k-points, bands at 28 k-points) and 7.2 min (110 atoms, 9 k-points, bands at 14 k-points) on 16 vCPUs (AMD EPYC).", "r²SCAN single point with band energies, 2 runs (11 atoms, bands at 1 k-point, spin-polarised): 9 s (32 k-points) and 17 s (147 k-points) on 4 vCPUs (AMD EPYC).", "HSE06 single point with band energies (11 atoms, 32 k-points, bands at 3 k-points, spin-polarised): 35 s on 16 vCPUs (AMD EPYC).", "HSE06 single point, 3 runs (spin-polarised, cell with vacuum): from 75 s (22 atoms, 9 k-points) to 8.9 min (44 atoms, 9 k-points) on 16 vCPUs (AMD EPYC), summing to 17 min.", "Together these used 28 vCPU-hours.", "These runs were for 4 cuts of its faces together."]}}